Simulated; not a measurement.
{"formula": "Li3CoH6", "space_group": "C2/m", "property": "refractive index and optical absorption", "method": {"name": "r²SCAN by independent particles, moved to HSE06's gap, without excitons, local fields, phonons or spin–orbit coupling", "program": "dft"}, "notes": ["The onsets share the error of HSE06's gap. In our tests on eight compounds of Cr, Fe, Co or Ni without moments, HSE06's gap was always wider than the measured one, by 0.5 to 2.3 eV, about as much as it lay above plain r²SCAN's.", "Coordinates of k are in the reciprocal axes of the conventional cell.", "The remaining notes are on the crystal's structure and ground state.", "The gap in r²SCAN is typically 20 to 30% too narrow, by our tests."], "caution": "Some of these results are doubtful; see the notes after them.", "values": {"refractive_index_at_long_wavelengths": 1.93, "electronic_permittivity": 3.73, "refractive_index_at_589_nm": 1.97, "refractive_index_at_589_nm_by_polarisation": {"at 13° from c": 1.96, "along b": 1.98, "at 22° from a": 1.99}, "birefringence_at_long_wavelengths": 0.026, "birefringence_at_589_nm": 0.03, "abbe_number": 31, "onset_of_direct_absorption_at_1_per_μm_eV": 5.21, "onset_above_band_gap_eV": 0.7, "onset_of_direct_absorption_at_10_per_μm_eV": 5.61, "direct_absorption_at_589_nm_per_μm": 0, "efficiency_of_an_ideal_solar_cell_0.5_μm_thick_by_direct_absorption_percent": 0.0}, "structure": {"cell": {"a": 7.988, "b": 4.626, "c": 4.647, "beta": 124.48}, "sites": [["Li", "2a", 0, 0, 0], ["Li", "4i", 0.2453, 0, 0.7333], ["Co", "2d", 0, 0.5, 0.5], ["H", "4i", 0.279, 0, 0.1895], ["H", "8j", 0.0492, 0.2695, 0.3267]], "relaxed_in": "r²SCAN", "starting_structure": "a calculated one from the Alexandria database"}, "ground_state": {"method": "r²SCAN", "program": "dft", "energy_above_hull_meV_per_atom": 25, "magnetic_order": "none"}, "notes_on_the_results": {"notes": ["The shift to HSE06's gap, of 2.04 eV, is probably set by d or f levels. It would then be false for the other transitions, and this spectrum far from the real one.", "Every transition is moved up by 2.04 eV, which makes the least direct gap 4.96 eV, as in HSE06. The band gap in HSE06 is 4.51 eV, and without phonons nothing is absorbed between the two.", "The transition across r²SCAN's least direct gap, at the zone-boundary point k = (0.5, 0.5, −0.5), is forbidden or nearly so: its Kane energy 2|p|²/m is under 0.01 eV. The first transition at that point whose mean Kane energy is 1 eV or more lies 2.57 eV higher.", "The polarisations' onsets lie close together: their spread, from where one reaches 1 per μm to where all do, is 0.07 eV.", "Up to 12 eV, the mean ε₂, smoothed by 0.1 eV, has peaks of 1.1 at 5.8 eV, 9.9 at 7.3 eV and 4.8 at 10.4 eV.", "If this gap lies between the filled and the empty d levels of Co, HSE06 may overstate it, since in pyrite it sets such levels over 1 eV farther apart than GW does (Zhang and Jiang, 2021, Front. Chem. 9, 747972). The onsets would then be too high, and the index too low.", "The remaining notes are on the crystal's structure and ground state.", "The crystal lies 25 meV per atom above another structure of this formula, one from our own calculations in space group P-31c."], "on_the_method": {"known_error": "In our test on pyrite, in which so large a shift was set by d levels, this method put the edge of absorption over 1 eV too high."}}, "run_times": {"this_property": ["HSE06 single point with band energies (10 atoms, 5×5×5 k-mesh, bands at 7 k-points): 9 s on 16 vCPUs (AMD EPYC).", "r²SCAN single point with independent-particle optics (10 atoms, 6×6×6 k-mesh, 42 bands, k·p interpolation between the k-points): 24 s on 4 vCPUs (AMD EPYC).", "r²SCAN single point with independent-particle optics (10 atoms, 6×6×6 k-mesh, 1 k-point for the optics, 19 empty bands): 7 s on 4 vCPUs (AMD EPYC).", "Together these used 4.5 vCPU-minutes."]}}